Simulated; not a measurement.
{"formula": "Zn2SnS4", "space_group": "I-42m", "property": "band gap", "method": {"name": "HSE06, without phonons or spin–orbit coupling, but for the values that name the coupling", "program": "dft", "known_error": "In our tests on 150 semiconductors to which it gave 1 to 4 eV, HSE06 missed the measured gap by 0.3 eV on average, and was up to about 1 eV too narrow in ionic ones."}, "notes": ["The change that spin–orbit coupling makes to the gap is from HSE06 made self-consistent with it."], "structure": {"cell": {"a": 5.428, "c": 10.711}, "sites": [["Zn", "4d", 0, 0.5, 0.25], ["Sn", "2a", 0, 0, 0], ["S", "8i", 0.2385, 0.2385, 0.3752]], "relaxed_in": "r²SCAN", "starting_structure": "a calculated one, made by putting other elements into a structure from the Materials Project or the Crystallography Open Database and relaxing it with the learned potential PET-OMat"}, "values": {"band_gap_eV": 2.82, "gap_type": "direct", "valence_top_at": "Γ", "conduction_bottom_at": "Γ", "least_direct_gap_eV": 2.82, "band_gap_with_spin_orbit_eV": 2.81, "least_direct_gap_with_spin_orbit_eV": 2.81}, "ground_state": {"method": "r²SCAN", "program": "dft", "energy_above_hull_meV_per_atom": 42, "band_gap_eV": 2.18, "band_gap_with_spin_orbit_eV": 2.17, "magnetic_order": "none"}, "run_times": {"this_property": ["HSE06 single point with band energies (7 atoms, 75 k-points, bands at 5 k-points): 18 s on 16 vCPUs (AMD EPYC).", "HSE06 single point (7 atoms, 3×3×3 k-mesh): 8 s on 16 vCPUs (AMD EPYC).", "HSE06+SOC single point (7 atoms, 3×3×3 k-mesh): 30 s on 16 vCPUs (AMD EPYC).", "Together these used 15 vCPU-minutes."]}}